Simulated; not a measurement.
{"formula": "BaTi5O11", "space_group": "P2_1/c", "property": "point defect", "of": {"defect": "La on Ba's site"}, "method": {"name": "HSE06 supercell at one k-point, with the atoms relaxed from where r²SCAN left them after a search in PBEsol, and corrected for its size, with r²SCAN's changes of energy in a larger supercell of 272 atoms", "program": "VASP 6.6.1, with our DFT code for the band gap and the permittivities, and pydefect 0.10.1 for the correction", "known_error": "Twenty donors' levels were 0.13 eV from measured ones on average, but the eight deeper than 0.1 eV were 0.3 off and the worst 1.2; those tests had no larger supercell and no relaxation in the hybrid."}, "notes": ["Charges from +1 to −1 were calculated, in a supercell of 136 atoms whose images lie 9.9 Å apart. There, at one mean-value k-point, away from Γ, VASP relaxed 23 defect structures with PBEsol, and then, with r²SCAN, the best at each charge that the defect held. A relaxation stops, often at its first step in the second functional, once it is predicted to gain under 4 meV more in the first or 8 meV in the second, and that gain is counted. One that runs out of steps may have up to 50 meV left. The size correction (after Kumagai and Oba) uses a static permittivity of 41 to 60 by axis.", "Only the nearest neighbours are listed, so longer bonds may be left out.", "In such a compound of Ti, HSE06's gap may be too wide as well as too narrow, and the levels' depths err with it.", "The remaining notes are on the crystal's structure and ground state.", "In a wide-gap oxide of Ti, V, Nb, Ta, Mo or W, the gap in r²SCAN is typically 0 to 15% below the measured edge of absorption, by our tests."], "caution": "Some of these results are doubtful; see the notes after them.", "structure": {"cell": {"a": 7.545, "b": 14.091, "c": 9.939, "beta": 130.28}, "sites": [["Ba", "4e", 0.0344, 0.0823, 0.2346], ["Ti", "4e", 0.0239, 0.661, 0.6559], ["Ti", "4e", 0.2395, 0.1758, 0.6894], ["Ti", "4e", 0.295, 0.6611, 0.0512], ["Ti", "4e", 0.4764, 0.5095, 0.7314], ["Ti", "4e", 0.4906, 0.1743, 0.07], ["O", "4e", 0.0195, 0.6037, 0.84], ["O", "4e", 0.0123, 0.7477, 0.0063], ["O", "4e", 0.2114, 0.5716, 0.6713], ["O", "4e", 0.2346, 0.2394, 0.8709], ["O", "4e", 0.2474, 0.0871, 0.0254], ["O", "4e", 0.2666, 0.7412, 0.8749], ["O", "4e", 0.2809, 0.0833, 0.5835], ["O", "4e", 0.2991, 0.5909, 0.2281], ["O", "4e", 0.4799, 0.2412, 0.2428], ["O", "4e", 0.4988, 0.0979, 0.9119], ["O", "4e", 0.5063, 0.5745, 0.1065]], "relaxed_in": "r²SCAN", "starting_structure": "a measured one from the Crystallography Open Database"}, "values": {"host_band_gap_eV": 4.37, "stable_charges": null, "transition_levels": [{"charges": "+1/0", "above_valence_band_eV": null, "below_conduction_band_eV": null}]}, "ground_state": {"method": "r²SCAN", "program": "our DFT code", "energy_above_hull_meV_per_atom": 1, "magnetic_order": "none"}, "notes_on_the_results": {"notes": ["VASP then relaxed the perfect cell and two of the defect's structures in HSE06, on the same lattice. The perfect cell's atoms moved by up to 0.05 Å, which gained 0.20 eV, and the defect's structures were given the same moves beforehand. The valence-band top is the perfect cell's highest level, moved by r²SCAN's step from its k-point to the true top. The gap of 4.37 eV is HSE06's by our DFT code on r²SCAN's structure, plus the 0.08 eV by which relaxing widened it at the cell's k-point.", "The study in r²SCAN has these doubts. An electron traps itself beside it by 0.41 eV, and in the perfect crystal by 0.36 eV, so the defect hardly binds it, and the energy and levels at a charge of 0 aren't counted. The hybrid started only from its structures, so a level beside a charge of 0 isn't settled here either.", "With r²SCAN, VASP also relaxed the states that are stable or nearly so in a larger supercell, of 272 atoms whose images lie 15.3 Å apart, and corrected them likewise. That changed their energies by 0.00 eV at +1 and 0.00 eV at 0. HSE06 wasn't run in that cell, and its energies at those charges are given the same changes.", "As the Fermi level rises through the gap, the defect's charge seems to go from +1 to 0. (+1/0) isn't settled, and came out 3.89 eV above the valence-band top and 0.47 eV below the conduction-band bottom. No negative state was found to be stable in the gap (but no starting structure put a second electron into the first one's distortion).", "Counting from the valence-band top, the study from r²SCAN's energies, in HSE06's gap of 4.29 eV on r²SCAN's structure, has (+1/0) at 3.88 eV. That study's energy at a charge of 0 isn't plain r²SCAN's, whose self-interaction tends to spread a carrier. The trapped electron's energy is taken from its orbital, as calculated in the same structure without that carrier. Not all of that study's levels are settled.", "At a charge of +1, it has 7 O at 2.27 to 3.27 Å, where Ba had 10 O at 2.66 to 3.22 Å (of which 3 O are now 3.39 to 3.60 Å away), and lies 0.5 Å off the site. At a charge of 0, with one unpaired electron and 74% of the atoms' spin on one Ti, it has 7 O at 2.27 to 3.26 Å, where Ba had 10 O at 2.66 to 3.22 Å (of which 3 O are now 3.42 to 3.61 Å away), and lies 0.5 Å off the site.", "The defect's own relaxation in HSE06 gained 0.02 eV at +1 and 0.08 eV at 0. With self-interaction taken out, the study in r²SCAN traps an electron 0.41 eV from the conduction-band bottom, at a charge of 0. Methods can differ by half an eV or more on such a carrier, even on one structure.", "The following capture's numbers are only for information, and aren't settled, since its level isn't. At a charge of 0 the defect can capture a hole from the valence-band top, which frees 3.89 eV. The atoms then move, by 1.4 amu^½ Å in mass-weighted distance, and give 0.90 eV to phonons, so the emission peaks at 2.99 eV. Of that relaxation, 0.24 eV is the correction for the cell's size, mostly for the ions' polarisation beyond it. The motion and its forces are only those within the cell. By the forces that set off that motion, the phonons' mean energy is 87 meV, and so the Huang–Rhys factor is 10. That makes the band 0.66 eV wide at half its height in the cold, and 0.68 eV at 300 K. The two states' parabolas cross 2.5 eV up, which is the classical barrier to capture without light. Any error in HSE06's gap passes into these energies.", "Where La has a partly filled d or f shell, its levels are less sure, since its starting structures and spins come from semilocal functionals, and a hybrid too can misplace such a shell. At a charge of −1 the extra electrons spread widely from each of the search's usual starting structures that settled in PBEsol, whose conduction band lies too low. So four distorted starting structures were relaxed again at a k-point where that band lies 0.13 eV higher. None gave a settled structure with those electrons localised in the gap. A DX centre isn't ruled out."]}, "run_times": {"this_property": ["Our DFT code, r²SCAN single point (68 atoms, 12 k-points): 27 s on 4 vCPUs (Intel Xeon 6975P-C).", "Our DFT code, HSE06 single point with band energies (68 atoms, 8 k-points, bands at 4 k-points): 9.8 min on 32 vCPUs (Intel Xeon).", "Our DFT code, r²SCAN single point with band energies (68 atoms, 24 k-points, bands at 4 k-points): 56 s on 4 vCPUs (AMD EPYC 9R45).", "Our DFT code, r²SCAN DFPT Γ-point phonons, permittivity and Born charges with their ground state (68 atoms, 12 k-points, further k-points of its own for the field's response): 8.8 min on 16 vCPUs (AMD EPYC).", "pydefect, finite-size charge corrections, 33 runs: 2 to 11 s each on 4 vCPUs, summing to 1.8 min.", "Its runs, timed or not, include those on the perfect crystal, and the semilocal search for the defect's structures."]}}